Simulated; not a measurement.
{"formula": "KAg2(SeO3)2", "space_group": "P-1", "property": "orbital make-up of the electronic states", "method": {"name": "r²SCAN, with Löwdin's projections of the states", "program": "our DFT code", "known_error": "In our tests on 61 crystals, our DFT code and VASP agreed within 0.05 eV on a centre and 1 point on a share nine times in ten, but another choice of orbitals often changes a share by 10 to 60% of itself, and typically moves a centre by 0.1 eV, or by 0.3 for an early metal's d and 0.7 for a metal's p."}, "notes": ["Our DFT code projects the states on free atoms' orbitals, made orthogonal by Löwdin's method, and our own script averages over energy, so counts and shares are approximate.", "A shell's centre is the mean energy of the middle 80% of its filled states, over all its element's atoms, and its marks are the means around their 10% and 90% points. Its count includes its share of the bonds, so a formally empty shell has one too.", "What a shell has below the lowest energy that is counted, as in the 2s bands of N, O and F, is left out, so its count can be short.", "Energies are from the valence-band top, and states are counted down to −12 eV, or −17 for K 3p. A shell may have gaps between its marks, so its centre is a mean and needn't be a level. Weight in a distant band can pull a mark far out, and the centre too.", "The shares of the highest filled and the lowest empty state are means over any states that are degenerate with them. Those within 0.3 eV can differ, since a flatter band nearby can outweigh that state.", "The rest of the states lies in shells that aren't named, such as most elements' outer s, or in no orbital, as between the atoms. Most metals' empty p shells aren't projected on, so their neighbours' counts and shares take in part of that weight.", "These states are calculated without spin–orbit coupling, which would split Se 4p.", "The remaining notes are on the crystal's structure and ground state.", "r²SCAN can choose the wrong magnetic order, or give one to a crystal that really has none."], "caution": "The crystal's structure or ground state is in some doubt; see the notes after the results.", "values": {"filled_shells": {"K 3p": {"electrons_per_atom": 6.0, "centre_eV": -12.42, "lower_mark_eV": -12.5, "upper_mark_eV": -12.0}, "Ag 4d": {"electrons_per_atom": 9.7, "centre_eV": -2.39, "lower_mark_eV": -4.1, "upper_mark_eV": -0.9}, "Se 4p": {"electrons_per_atom": 2.1, "centre_eV": -5.21, "lower_mark_eV": -6.8, "upper_mark_eV": -1.7}, "O 2p": {"electrons_per_atom": 4.9, "centre_eV": -3.27, "lower_mark_eV": -6.4, "upper_mark_eV": -0.9}}, "shares_within_0.3_eV_of_the_valence_band_top_percent": {"O 2p": 53, "Ag 4d": 39, "Se 4p": 3, "the rest": 5}, "shares_within_0.3_eV_of_the_conduction_band_bottom_percent": {"O 2p": 51, "Ag 4d": 44, "Se 4p": 1, "the rest": 4}, "shares_of_the_highest_filled_state_percent": {"O 2p": 55, "Ag 4d": 36, "Se 4p": 3, "the rest": 6}, "shares_of_the_lowest_empty_state_percent": {"O 2p": 48, "Ag 4d": 47, "Se 4p": 2, "the rest": 3}}, "structure": {"cell": {"a": 5.215, "b": 6.126, "c": 6.568, "alpha": 69.05, "beta": 69.41, "gamma": 67.46}, "sites": [["K", "1a", 0, 0, 0], ["Ag", "2i", 0.4604, 0.3, 0.7654], ["Se", "2i", 0.2337, 0.2668, 0.3608], ["O", "2i", 0.0776, 0.5525, 0.2307], ["O", "2i", 0.3957, 0.1274, 0.1397], ["O", "2i", 0.4716, 0.699, 0.6039]], "relaxed_in": "r²SCAN", "starting_structure": "a calculated one from the Alexandria database"}, "ground_state": {"method": "r²SCAN", "program": "our DFT code", "energy_above_hull_meV_per_atom": 64, "magnetic_order": "antiferromagnetic"}, "notes_on_the_results": {"notes": ["The highest energy at which K 3p holds most of the states is −12.26 eV, and the next band begins 0.80 eV above that.", "The remaining notes are on the crystal's structure and ground state.", "In r²SCAN, a gap as narrow as this crystal's is often half the real one, or less."]}, "run_times": {"this_property": ["Our DFT code, r²SCAN single point with density of states (22 atoms, 90 k-points, 600-point k-mesh for the density of states, spin-polarised): 3.0 min on 16 vCPUs (Intel Xeon)."]}}